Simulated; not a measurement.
{"formula": "Ca2BiAlO6", "space_group": "P2_1/c", "property": "phonon spectrum", "method": {"name": "harmonic phonons by finite displacements in r²SCAN", "program": "The DFT code for the forces and phonopy 4.13 for the interpolation, with our own scripts for the force constants and sums", "known_error": "In our tests of r²SCAN on insulators without moments, the highest optical frequency at Γ, without any longitudinal shift, was typically 1.3% from the measured one (91 crystals) and the entropy at 298 K 1.2% (62), with nine in ten within about 6 and 4%, but one soft polar mode was 30% too low."}, "notes": ["The force constants are from frozen waves at 8 distinct wavevectors, on a superlattice that is at least 10 Å across.", "The LO–TO splitting is from Born charges and ε∞ found by perturbation theory with r²SCAN.", "The sums over the modes are given whether or not the crystal survives to each temperature, and leave out anharmonicity and thermal expansion.", "An instability between the calculated wavevectors could be missed, as could a weak one to a uniform strain.", "The Debye temperature is that of a Debye spectrum with the same mean frequency, and can lie far from the usual one, which rests on the sound waves.", "The dispersion's lines are in the reciprocal axes of the conventional cell, and run from Γ up to the wave that doubles the primitive cell. A point with * is interpolated, which is least sure for the lowest branches, and can make a real mode imaginary. At ζ = 0 the longitudinal modes have their shift for that direction.", "Wavevectors q are in the reciprocal axes of the conventional cell.", "The vibrations are calculated without spin–orbit coupling, which can shift them with such heavy atoms.", "The remaining notes are on the crystal's structure and ground state.", "The gap in r²SCAN is typically 20 to 30% too narrow, by our tests."], "values": {"has_imaginary_modes": false, "highest_frequency_cm-1": 705, "optical_frequencies_at_gamma_cm-1": [98, 107, 148, 154, 166, 170, 175, 182, 186, 188, 196, 197, 206, 222, 222, 228, 236, 244, 252, 255, 256, 264, 274, 278, 308, 310, 320, 339, 344, 352, 353, 355, 364, 367, 396, 401, 406, 407, 424, 428, 431, 445, 445, 453, 494, 501, 507, 507, 576, 579, 587, 595, 598, 608, 629, 688, 704], "frequencies_at_zone_boundary_cm-1": {"q = (0, 0, 1/2)": [73, 73, 82, 82, 128, 128, 150, 150, 174, 174, 184, 184, 189, 189, 205, 205, 214, 214, 234, 234, 258, 258, 266, 266, 269, 269, 286, 286, 325, 325, 342, 342, 353, 353, 364, 364, 391, 391, 398, 398, 429, 429, 440, 440, 445, 445, 495, 495, 501, 501, 550, 550, 578, 578, 602, 602, 664, 664, 699, 699], "q = (1/2, 0, 0)": [80, 84, 91, 109, 128, 128, 142, 151, 154, 172, 180, 181, 192, 196, 204, 211, 212, 216, 225, 228, 239, 244, 253, 268, 275, 278, 289, 311, 316, 325, 337, 343, 348, 360, 371, 375, 381, 392, 395, 396, 403, 407, 415, 426, 470, 481, 523, 523, 524, 524, 531, 545, 560, 569, 573, 586, 677, 678, 704, 704], "q = (0, 1/2, 1/2)": [84, 84, 102, 102, 124, 124, 129, 129, 158, 158, 194, 194, 197, 197, 208, 208, 221, 221, 227, 227, 254, 254, 256, 256, 289, 289, 304, 304, 328, 328, 333, 333, 353, 353, 372, 372, 382, 382, 404, 404, 410, 410, 423, 423, 459, 459, 512, 512, 533, 533, 539, 539, 571, 571, 583, 583, 679, 679, 703, 703], "q = (1/2, 1/2, 1/2)": [88, 88, 93, 93, 147, 147, 152, 152, 152, 152, 168, 168, 174, 174, 207, 207, 210, 210, 236, 236, 255, 255, 256, 256, 270, 270, 299, 299, 326, 326, 334, 334, 358, 358, 379, 379, 386, 386, 398, 398, 438, 438, 448, 448, 449, 449, 505, 505, 510, 510, 578, 578, 592, 592, 598, 598, 630, 630, 704, 704], "q = (0, 1/2, 0)": [89, 89, 105, 105, 120, 120, 150, 150, 166, 166, 174, 174, 188, 188, 201, 201, 218, 218, 233, 233, 244, 244, 270, 270, 274, 274, 310, 310, 324, 324, 337, 337, 355, 355, 369, 369, 385, 385, 409, 409, 413, 413, 424, 424, 469, 469, 497, 497, 531, 531, 540, 540, 584, 584, 592, 592, 667, 667, 703, 703], "q = (1/2, 0, 1/2)": [93, 93, 94, 94, 116, 116, 150, 150, 161, 161, 179, 179, 203, 203, 207, 207, 220, 220, 232, 232, 240, 240, 258, 258, 262, 262, 299, 299, 330, 330, 339, 339, 354, 354, 372, 372, 387, 387, 400, 400, 412, 412, 423, 423, 474, 474, 498, 498, 529, 529, 546, 546, 568, 568, 592, 592, 666, 666, 704, 704], "q = (1/2, 1/2, 0)": [98, 98, 111, 111, 116, 116, 149, 149, 152, 152, 173, 173, 191, 191, 204, 204, 208, 208, 237, 237, 242, 242, 256, 256, 288, 288, 307, 307, 325, 325, 341, 341, 354, 354, 376, 376, 383, 383, 407, 407, 412, 412, 425, 425, 486, 486, 497, 497, 527, 527, 560, 560, 580, 580, 594, 594, 647, 647, 705, 705]}, "dispersion_cm-1": {"(ζ, 0, 0)": {"ζ = 0": [0, 0, 0, 98, 108, 148, 154, 166, 175, 176, 182, 188, 190, 196, 197, 217, 222, 222, 228, 236, 251, 252, 255, 264, 274, 275, 277, 309, 310, 320, 342, 352, 353, 355, 360, 364, 367, 396, 402, 407, 424, 428, 431, 444, 445, 453, 494, 501, 507, 507, 526, 577, 579, 587, 598, 599, 629, 688, 693, 704], "ζ = 1/4*": [68, 71, 88, 101, 113, 124, 157, 161, 172, 175, 178, 184, 187, 201, 203, 204, 205, 208, 235, 240, 246, 247, 260, 262, 264, 286, 290, 291, 323, 325, 342, 343, 353, 354, 368, 368, 381, 395, 395, 400, 412, 417, 428, 429, 457, 467, 502, 505, 519, 523, 531, 563, 571, 575, 587, 590, 657, 681, 700, 705], "ζ = 1/2": [80, 84, 91, 109, 128, 128, 142, 151, 154, 172, 180, 181, 192, 196, 204, 211, 212, 216, 225, 228, 239, 244, 253, 268, 275, 278, 289, 311, 316, 325, 337, 343, 348, 360, 371, 375, 381, 392, 395, 396, 403, 407, 415, 426, 470, 481, 523, 523, 524, 524, 531, 545, 560, 569, 573, 586, 677, 678, 704, 704]}, "(0, ζ, 0)": {"ζ = 0": [0, 0, 0, 99, 107, 149, 154, 166, 170, 175, 182, 186, 193, 196, 197, 206, 222, 223, 228, 237, 244, 251, 256, 262, 264, 274, 303, 308, 310, 337, 339, 344, 352, 355, 355, 364, 379, 401, 406, 407, 424, 428, 431, 445, 445, 450, 477, 494, 501, 507, 522, 576, 587, 595, 597, 608, 629, 688, 695, 704], "ζ = 1/4*": [53, 62, 95, 103, 109, 127, 152, 159, 170, 170, 173, 185, 193, 193, 197, 204, 213, 222, 227, 234, 235, 253, 259, 265, 276, 290, 296, 305, 316, 333, 339, 347, 352, 354, 360, 366, 375, 399, 404, 411, 421, 422, 428, 433, 448, 472, 475, 504, 518, 519, 521, 559, 585, 592, 594, 601, 645, 681, 698, 704], "ζ = 1/2": [89, 89, 105, 105, 120, 120, 150, 150, 166, 166, 174, 174, 188, 188, 201, 201, 218, 218, 233, 233, 244, 244, 270, 270, 274, 274, 310, 310, 324, 324, 337, 337, 355, 355, 369, 369, 385, 385, 409, 409, 413, 413, 424, 424, 469, 469, 497, 497, 531, 531, 540, 540, 584, 584, 592, 592, 667, 667, 703, 703]}, "(0, 0, ζ)": {"ζ = 0": [0, 0, 0, 98, 109, 148, 154, 166, 175, 182, 185, 188, 196, 197, 202, 208, 222, 222, 228, 236, 244, 251, 255, 264, 274, 277, 284, 310, 310, 320, 339, 352, 353, 355, 364, 366, 367, 396, 401, 407, 424, 428, 431, 442, 445, 453, 494, 501, 506, 507, 507, 576, 579, 587, 598, 608, 629, 688, 694, 704], "ζ = 1/4*": [40, 45, 71, 92, 103, 148, 155, 158, 176, 178, 179, 184, 195, 197, 202, 208, 211, 218, 237, 238, 243, 256, 261, 265, 271, 280, 281, 294, 320, 327, 335, 353, 354, 355, 357, 367, 378, 397, 399, 402, 427, 429, 436, 440, 444, 451, 492, 499, 502, 505, 522, 576, 577, 579, 598, 606, 642, 681, 695, 703], "ζ = 1/2": [73, 73, 82, 82, 128, 128, 150, 150, 174, 174, 184, 184, 189, 189, 205, 205, 214, 214, 234, 234, 258, 258, 266, 266, 269, 269, 286, 286, 325, 325, 342, 342, 353, 353, 364, 364, 391, 391, 398, 398, 429, 429, 440, 440, 445, 445, 495, 495, 501, 501, 550, 550, 578, 578, 602, 602, 664, 664, 699, 699]}}, "density_of_states": {"bin_width_cm-1": 40, "percent_of_modes": [0, 1, 7, 6, 10, 10, 9, 5, 10, 8, 9, 3, 5, 4, 7, 0, 3, 4]}, "mean_frequency_cm-1": 344, "mean_frequency_by_element_cm-1": {"Ca": 219, "Bi": 167, "Al": 368, "O": 411}, "debye_temperature_of_the_mean_frequency_K": 660, "widest_gap_cm-1": 20, "branch_groups": [{"branches": 56, "range_cm-1": [0, 609], "kinetic_energy_percent": {"O": 58, "Ca": 21, "Bi": 11, "Al": 10}}, {"branches": 4, "range_cm-1": [629, 705], "kinetic_energy_percent": {"O": 93}}], "zero_point_energy_meV_per_atom": 63.9, "vibrational_free_energy_meV_per_atom": {"50 K": 64, "100 K": 63, "200 K": 54, "298 K": 39, "600 K": -46, "1000 K": -215}, "vibrational_entropy_J_per_K_mol_atoms": {"50 K": 0.9, "100 K": 4.0, "200 K": 11.9, "298 K": 18.9, "600 K": 34.1, "1000 K": 46.3}, "isochoric_heat_capacity_J_per_K_mol_atoms": {"50 K": 2.2, "100 K": 7.5, "200 K": 15.5, "298 K": 19.5, "600 K": 23.3, "1000 K": 24.3}, "isochoric_specific_heat_at_298_K_J_per_g_K": 0.473, "mean_on_site_force_constant_N_per_m": {"Ca": 132, "Bi": 508, "Al": 234, "O": 183}, "rms_displacement_along_one_axis_at_298_K_Å": {"Ca": 0.08, "Bi": 0.054, "Al": 0.063, "O": 0.08}, "rms_displacement_along_one_axis_at_0_K_Å": {"Ca": 0.047, "Bi": 0.026, "Al": 0.044, "O": 0.056}, "rms_displacement_by_axis_at_298_K_Å": {"Ca": {"a": 0.08, "b": 0.078, "c": 0.082}, "Bi": {"a": 0.055, "b": 0.053, "c": 0.054}, "Al": {"a": 0.064, "b": 0.063, "c": 0.061}, "O": {"a": 0.079, "b": 0.08, "c": 0.08}}}, "structure": {"cell": {"a": 5.437, "b": 5.564, "c": 9.443, "beta": 124.83}, "sites": [["Ca", "4e", 0.2639, 0.0507, 0.751], ["Bi", "2a", 0, 0, 0], ["Al", "2d", 0.5, 0, 0.5], ["O", "4e", 0.1679, 0.0305, 0.2618], ["O", "4e", 0.2614, 0.694, 0.048], ["O", "4e", 0.3599, 0.2152, 0.0502]], "relaxed_in": "r²SCAN", "starting_structure": "a calculated one from the Alexandria database"}, "ground_state": {"method": "r²SCAN", "program": "dft", "energy_above_hull_meV_per_atom": 16, "magnetic_order": "none"}, "notes_on_the_results": {"notes": ["The optical frequencies at Γ are without the shift of the longitudinal modes, which takes none above the highest.", "The zone's boundary is listed only where a wave doubles the cell. The softest mode there has 59% of its kinetic energy on Bi, 20% on O and 17% on Ca, and moves the atoms mostly along a."]}, "run_times": {"this_property": ["r²SCAN single point, 145 runs: from 9 s (20 atoms, 128 k-points) to 44 s (40 atoms, 64 k-points) on 16 vCPUs (AMD EPYC), summing to 64 min.", "r²SCAN DFPT permittivity and Born charges with their ground state (20 atoms, 72 k-points, further k-points of its own for the field's response): 16 s on 16 vCPUs (AMD EPYC).", "phonopy, phonon spectrum and thermal properties from given force constants (20 atoms): 7 s on 4 vCPUs (AMD EPYC).", "phonopy, phonon density of states from given force constants (20 atoms): 5 s on 4 vCPUs (AMD EPYC).", "phonopy, phonon dispersion from given force constants (20 atoms): 2 s on 4 vCPUs (AMD EPYC).", "Together these used 17 vCPU-hours."]}}